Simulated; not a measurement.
{"formula": "C20H24F6N6O2Si", "space_group": "P-1", "property": "Bader charges", "method": {"name": "r²SCAN+rVV10, with Bader's analysis of the density", "program": "our DFT code", "known_error": "In our tests on over 100 crystals, our DFT code's and VASP's mean charges of an element differed by 0.01 e in the median, and by about 0.3 e at most, in perchlorates, where our DFT code's match a calculation with all the electrons."}, "notes": ["Sites are numbered by element in the order of the structure's list, and are given only where an element's atoms differ by 0.05 e or more.", "A Bader charge is not an oxidation state: in a salt it's usually smaller, and in an alloy it also counts how the atoms share the space.", "Our own script averages the atoms' charges, and gives any maximum of the density on a bond between two like atoms of a non-metal or metalloid to those atoms.", "The remaining notes are on the crystal's structure and ground state.", "In a crystal of molecules, the gap in r²SCAN+rVV10 was typically 35 to 45% narrower than by G₀W₀ in our tests."], "values": {"mean_charges_e": {"N": -1.35, "H": 0.27, "Si": 3.41, "C": 0.3, "O": -1.22, "F": -0.87}, "charges_of_unlike_sites_e": {"N1": -1.37, "N2": -1.37, "N3": -1.32, "H1": 0.14, "H2": 0.14, "H3": 0.54, "H4": 0.09, "H5": 0.14, "H6": 0.08, "H7": 0.56, "H8": 0.61, "H9": 0.08, "H10": 0.08, "H11": 0.62, "H12": 0.11, "C1": 0.0, "C2": 0.03, "C3": -0.01, "C4": 1.05, "C5": 0.44, "C6": 1.02, "C7": -0.02, "C8": -0.03, "C9": -0.03, "C10": 0.53}, "mean_basin_volumes_Å3": {"N": 13.4, "H": 4.5, "Si": 2.3, "C": 9.5, "O": 20.1, "F": 14.8}}, "structure": {"cell": {"a": 6.96, "b": 9.031, "c": 9.649, "alpha": 117.75, "beta": 97.51, "gamma": 100.19}, "sites": [["N", "2i", 0.1749, 0.9953, 0.3929], ["N", "2i", 0.1919, 0.7855, 0.4698], ["N", "2i", 0.3745, 0.1204, 0.6541], ["H", "2i", -0.0087, 0.3551, 0.2705], ["H", "2i", 0.0612, 0.2668, 0.8766], ["H", "2i", 0.1107, 0.0176, 0.3049], ["H", "2i", 0.1502, 0.5743, 0.9344], ["H", "2i", 0.2152, 0.6051, 0.5377], ["H", "2i", 0.2745, 0.3076, 0.4315], ["H", "2i", 0.2845, 0.8856, 0.5798], ["H", "2i", 0.333, 0.8901, 0.8503], ["H", "2i", 0.3672, 0.4631, 0.0833], ["H", "2i", 0.4526, 0.7625, 0.1146], ["H", "2i", 0.4441, 0.0802, 0.1568], ["H", "2i", 0.4909, 0.573, 0.6896], ["Si", "1a", 0, 0, 0], ["C", "2i", 0.0052, 0.3026, 0.7894], ["C", "2i", 0.0237, 0.488, 0.2958], ["C", "2i", 0.0534, 0.4709, 0.8196], ["C", "2i", 0.1227, 0.8288, 0.36], ["C", "2i", 0.1462, 0.6201, 0.4397], ["C", "2i", 0.2997, 0.1405, 0.5314], ["C", "2i", 0.3386, 0.3007, 0.5363], ["C", "2i", 0.4589, 0.4446, 0.6769], ["C", "2i", 0.4628, 0.5747, 0.1936], ["C", "2i", 0.4912, 0.2611, 0.789], ["O", "2i", 0.4204, 0.8514, 0.7782], ["F", "2i", 0.0164, 0.9116, 0.8034], ["F", "2i", 0.1927, 0.9211, 0.041], ["F", "2i", 0.1676, 0.1841, 0.0462]], "relaxed_in": "r²SCAN+rVV10", "starting_structure": "a measured one from the Crystallography Open Database"}, "ground_state": {"method": "r²SCAN+rVV10", "program": "our DFT code", "energy_above_hull_meV_per_atom": 182, "magnetic_order": "none"}, "run_times": {"this_property": ["Our DFT code, r²SCAN+rVV10 single point with Bader charges (59 atoms, 80 k-points): 56 s on 16 vCPUs (Intel Xeon)."]}}